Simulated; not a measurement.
{"formula": "La3Ag4Zn4", "space_group": "Immm", "property": "Bader charges", "method": {"name": "r²SCAN, with Bader's analysis of the density", "program": "our DFT code", "known_error": "In our tests on over 100 crystals, our DFT code's and VASP's mean charges of an element differed by 0.01 e in the median, and by about 0.3 e at most, in perchlorates, where our DFT code's match a calculation with all the electrons."}, "notes": ["Sites are numbered by element in the order of the structure's list, and are given only where an element's atoms differ by 0.05 e or more.", "A Bader charge is not an oxidation state: in a salt it's usually smaller, and in an alloy it also counts how the atoms share the space.", "Our own script averages the atoms' charges, and gives any maximum of the density on a bond between two like atoms of a non-metal or metalloid to those atoms.", "Electrons between the atoms, as in an electride, count as an atom's unless the density has a maximum there."], "caution": "The crystal's structure or ground state is in some doubt; see the notes after the results.", "values": {"mean_charges_e": {"La": 1.38, "Ag": -0.62, "Zn": -0.41}, "charges_of_unlike_sites_e": {"La1": 1.45, "La2": 1.34, "Zn1": -0.7, "Zn2": -0.13}, "mean_basin_volumes_Å3": {"La": 24.0, "Ag": 23.2, "Zn": 19.7}}, "structure": {"cell": {"a": 4.431, "b": 7.544, "c": 14.57}, "sites": [["La", "2a", 0, 0, 0], ["La", "4j", 0.5, 0, 0.3738], ["Ag", "8l", 0, 0.3099, 0.3288], ["Zn", "4h", 0, 0.1772, 0.5], ["Zn", "4i", 0, 0, 0.2205]], "relaxed_in": "r²SCAN", "starting_structure": "a calculated one from the Alexandria database"}, "ground_state": {"method": "r²SCAN", "program": "our DFT code", "energy_above_hull_meV_per_atom": 52, "magnetic_order": "ferromagnetic", "kind_of_order_is_decided_in_this_method": false}, "notes_on_the_results": {"notes": ["The remaining notes are on the crystal's structure and ground state.", "The magnetic order is undecided, since the lowest states are too close to rank with confidence. DFT often gives a metal weak moments that the real one lacks, so this one's may not be real."]}, "run_times": {"this_property": ["Our DFT code, r²SCAN single point with Bader charges (11 atoms, 432 k-points, spin-polarised): 69 s on 16 vCPUs (Intel Xeon)."]}}